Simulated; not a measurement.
{"formula": "KSnF3", "space_group": "P-1", "property": "orbital make-up of the electronic states", "method": {"name": "r²SCAN, with Löwdin's projections of the states", "program": "our DFT code", "known_error": "In our tests on 61 crystals, our DFT code and VASP agreed within 0.05 eV on a centre and 1 point on a share nine times in ten, but another choice of orbitals often changes a share by 10 to 60% of itself, and typically moves a centre by 0.1 eV, or by 0.3 for an early metal's d and 0.7 for a metal's p."}, "notes": ["Our DFT code projects the states on free atoms' orbitals, made orthogonal by Löwdin's method, and our own script averages over energy, so counts and shares are approximate.", "A shell's centre is the mean energy of the middle 80% of its filled states, over all its element's atoms, and its marks are the means around their 10% and 90% points. Its count includes its share of the bonds, so a formally empty shell has one too.", "What a shell has below the lowest energy that is counted, as in the 2s bands of N, O and F, is left out, so its count can be short.", "Energies are from the valence-band top, and states are counted down to −12 eV, or −17 for K 3p and Sn 5s. A shell may have gaps between its marks, so its centre is a mean and needn't be a level. Weight in a distant band can pull a mark far out, and the centre too.", "The shares of the highest filled and the lowest empty state are means over any states that are degenerate with them. Those within 0.3 eV can differ, since a flatter band nearby can outweigh that state.", "The rest of the states lies in shells that aren't named, such as most elements' outer s, or in no orbital, as between the atoms. Most metals' empty p shells aren't projected on, so their neighbours' counts and shares take in part of that weight.", "These states are calculated without spin–orbit coupling, which would split Sn 5p.", "The remaining notes are on the crystal's structure and ground state.", "The gap of a halide in r²SCAN is typically 25 to 35% too narrow, by our tests."], "values": {"filled_shells": {"K 3p": {"electrons_per_atom": 6.0, "centre_eV": -11.91, "lower_mark_eV": -12.1, "upper_mark_eV": -11.7}, "Sn 5s": {"electrons_per_atom": 1.6, "centre_eV": -3.49, "lower_mark_eV": -7.2, "upper_mark_eV": -0.3}, "Sn 5p": {"electrons_per_atom": 1.0, "centre_eV": -3.16, "lower_mark_eV": -5.2, "upper_mark_eV": -0.5}, "F 2p": {"electrons_per_atom": 5.7, "centre_eV": -3.85, "lower_mark_eV": -5.6, "upper_mark_eV": -2.9}}, "shares_within_0.3_eV_of_the_valence_band_top_percent": {"Sn 5s": 53, "F 2p": 28, "Sn 5p": 17, "the rest": 3}, "shares_within_0.3_eV_of_the_conduction_band_bottom_percent": {"Sn 5p": 69, "F 2p": 12, "Sn 5s": 5, "the rest": 15}, "shares_of_the_highest_filled_state_percent": {"Sn 5s": 54, "F 2p": 27, "Sn 5p": 18, "the rest": 2}, "shares_of_the_lowest_empty_state_percent": {"Sn 5p": 68, "F 2p": 12, "Sn 5s": 5, "the rest": 15}}, "structure": {"cell": {"a": 7.997, "b": 9.964, "c": 10.246, "alpha": 80.92, "beta": 72.6, "gamma": 73.89}, "sites": [["K", "2i", 0.0451, 0.3815, 0.3612], ["K", "2i", 0.2391, 0.5193, 0.9889], ["K", "2i", 0.244, 0.0102, 0.4895], ["K", "2i", 0.4468, 0.6506, 0.6086], ["Sn", "2i", 0.0378, 0.1215, 0.1449], ["Sn", "2i", 0.2326, 0.248, 0.7454], ["Sn", "2i", 0.2909, 0.7142, 0.257], ["Sn", "2i", 0.4736, 0.8557, 0.8701], ["F", "2i", 0.0508, 0.6343, 0.2341], ["F", "2i", 0.0623, 0.324, 0.0792], ["F", "2i", 0.0877, 0.8633, 0.3602], ["F", "2i", 0.1119, 0.8131, 0.6665], ["F", "2i", 0.2297, 0.778, 0.8951], ["F", "2i", 0.2413, 0.2743, 0.5429], ["F", "2i", 0.2444, 0.1389, 0.2463], ["F", "2i", 0.2632, 0.5767, 0.4273], ["F", "2i", 0.2671, 0.4455, 0.7401], ["F", "2i", 0.42, 0.3545, 0.1663], ["F", "2i", 0.4541, 0.7856, 0.3582], ["F", "2i", 0.4463, 0.9056, 0.6745]], "relaxed_in": "r²SCAN", "starting_structure": "a measured one from the Crystallography Open Database"}, "ground_state": {"method": "r²SCAN", "program": "our DFT code", "energy_above_hull_meV_per_atom": 0, "magnetic_order": "none"}, "notes_on_the_results": {"notes": ["The highest energy at which K 3p holds most of the states is −11.61 eV, and the next band begins 4.25 eV above that."]}, "run_times": {"this_property": ["Our DFT code, r²SCAN single point with density of states (40 atoms, 36 k-points, 288-point k-mesh for the density of states): 4.0 min on 16 vCPUs (AMD EPYC)."]}}